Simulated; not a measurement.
{"formula": "CaLaY2As4", "space_group": "P2/m", "property": "Bader charges", "method": {"name": "r²SCAN+rVV10, with Bader's analysis of the density", "program": "our DFT code", "known_error": "In our tests on over 100 crystals, our DFT code's and VASP's mean charges of an element differed by 0.01 e in the median, and by about 0.3 e at most, in perchlorates, where our DFT code's match a calculation with all the electrons."}, "notes": ["A Bader charge is not an oxidation state: in a salt it's usually smaller, and in an alloy it also counts how the atoms share the space.", "Our own script averages the atoms' charges, and gives any maximum of the density on a bond between two like atoms of a non-metal or metalloid to those atoms.", "Electrons between the atoms, as in an electride, count as an atom's unless the density has a maximum there."], "values": {"mean_charges_e": {"Ca": 1.43, "La": 1.66, "Y": 1.82, "As": -1.68}, "mean_basin_volumes_Å3": {"Ca": 14.2, "La": 22.3, "Y": 15.8, "As": 35.4}}, "structure": {"cell": {"a": 7.222, "b": 4.197, "c": 7.337, "beta": 109.31}, "sites": [["Ca", "1a", 0, 0, 0], ["La", "1e", 0.5, 0.5, 0], ["Y", "1f", 0, 0.5, 0.5], ["Y", "1g", 0.5, 0, 0.5], ["As", "2m", 0.2437, 0, 0.7362], ["As", "2n", 0.2532, 0.5, 0.263]], "relaxed_in": "r²SCAN+rVV10", "starting_structure": "a calculated one from the Alexandria database"}, "ground_state": {"method": "r²SCAN+rVV10", "program": "our DFT code", "energy_above_hull_meV_per_atom": 72, "magnetic_order": "none"}, "run_times": {"this_property": ["Our DFT code, r²SCAN+rVV10 single point with Bader charges (8 atoms, 420 k-points): 16 s on 16 vCPUs (AMD EPYC)."]}}